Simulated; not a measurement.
{"case": "H as an interstitial at the interface of Pt(110) on β-Ga₂O₃(100)", "method": "The results below are calculated by density functional theory, and not measured. Each follows the name of its functional. The learned potential PET-MAD relaxed 293 starting structures. From its lowest, the roomiest holes and displacements of the best, r²SCAN in our DFT code (PAW, 500 eV, Gaussian smearing of 0.1 eV) relaxed 40 to 0.02 eV/Å on a shifted 4×3 k-mesh, and gave the listed sites' values on 7×5. The slab has a dipole correction. Its two ends are held, at the distance that PET-MAD's relaxation or else the clean cell gave, unless r²SCAN's stress across it was over 0.3 GPa and so reset that. HSE06, also in our DFT code, ran on the whole cell at r²SCAN's structures. Its value is its difference from r²SCAN on 4×3, added to r²SCAN's. Taking that on 2×2 instead moves the energies and shifts that are given by up to 0.06 eV. For 4 of HSE06's sites our DFT code warned that a state with a gap or unpaired electrons might lie lower, which wasn't pursued. Band edges are the bulk crystal's in the same functional, placed in the cell by the potential at its atoms. For the lower density, only each region's lowest site, and any undistorted rival of a distorted one, were relaxed again by r²SCAN in a wider cell, with spin where they had it and values on 3×4. The meshes leave a change of under about 0.03 eV between the densities unresolved. A site has spin only where a moment is given. Nothing has spin–orbit coupling.", "check_against_measurements": "Too few measurements were found to check this method on compounds: r²SCAN missed 5 measured shifts of the barrier, all but one by hydrogen at an unknown density, by 0.06 eV (root mean square), against 0.14 eV for guessing no change. At contacts on Si and Ge the same method failed its checks of both segregation energies and shifts. No measurement tested a segregation or partition energy at a contact on a compound, which site is lowest, the barriers themselves, or any value in HSE06 or at the lower density.", "numerical_checks": "In 24 cases at contacts, r²SCAN single points in VASP came within 0.08 eV of our DFT code's for one segregation energy each and any shift, and a finer k-mesh moved those by up to 0.04 eV. A longer search found no lower site for that energy but for a form of Se in Si that only a dense sheet can take. A slab thinner by a fifth moved four dopants' energies at one contact by up to 0.07 eV from the semiconductor's interior and 0.13 eV from the metal's.", "limits": "This is one ordered interface at 0 K, with one dopant atom in each cell. It has no steps, dislocations, vacancies, clusters or second phases, which can dominate a real sample, and nothing tests whether so much of the dopant would dissolve.", "interface": "Calculated figures here are r²SCAN's, unless another method is named. Pt (fcc, space group Fm-3m, with a = 3.94 Å before straining) is laid with its (110) face on β-Ga₂O₃(100), and its [0 0 1] direction along the semiconductor's [0 1 −1]. The semiconductor has r²SCAN's own lattice, and the contact is strained to fit it, by −0.1% along that direction and −3.4% across it, with a shear strain of 1.7%. That leaves it under a mean compression of 3.7 GPa, which a relaxed film lacks. That stress raises a dopant's energy inside the contact by about 0.11 eV for each 5 Å³ that it adds, and does the opposite for one that shrinks the crystal. This orientation was picked because it fits a small cell, and needn't be the one in which a real film grows. The oxide ends in its (100)B cleavage, between layers of GaO₆ octahedra. The β-Ga₂O₃ ends in a plane of 6 O and 3 Ga. The next plane has 4 Pt, and the one over it 5 Pt. The bonds from the semiconductor to the contact, up to 1.2 times the sum of the covalent radii, are 2 Ga–Pt of 2.51 to 2.57 Å and 2 O–Pt of 2.21 to 2.24 Å. The slab has 22 Å of the semiconductor under 16 Å of the contact. The contact's far face is held on the strained crystal's sites, and is bare. The semiconductor's far face is bare too. The learned potential PET-MAD searched over where the contact begins and how the two lie, with single atoms of Pt added or removed, and r²SCAN relaxed 10 of its lowest structures. The lowest of those was taken. Short anneals with that potential then found no lower arrangement of the same atoms, and in r²SCAN another is only 0.09 eV higher. The search may have missed a lower structure, and kept only abrupt ones, so any mixing or further reaction of the two crystals is left out. The structure wasn't compared with a measured one.", "definitions": "The segregation energy is that of the cell with H on the lowest site found at the interface, less that with it on the lowest found in one side's interior, both as an interstitial. It is negative where the dopant prefers the interface, which reaches from about 3.7 Å under the boundary to 3.1 Å over it. The boundary is the height at which β-Ga₂O₃, below, meets Pt. The energies in sites count from that lowest site at the interface. Every cell is neutral and has one dopant, so in an interior too the dopants form a sheet. Its carriers can pass to the other side, 1 to 2 nm away, so that reference isn't a bulk crystal's at a set Fermi level. The shift is the doped cell's barrier for electrons less the clean cell's, from the electrostatic potential at the deep atoms of each side, so that it includes any band bending in the first 1 to 2 nm. The barrier for holes changes by as much the other way. A barrier lies between the Fermi level and a band edge of bulk β-Ga₂O₃, and is negative where the Fermi level is in that band. H was also tried in place of Pt, with DFT only where the potential put that near the lowest. Sites that replace different atoms are compared at the chemical potentials that the crystals Ga₂O₃ and Pt set. It wasn't tried in place of Ga or O, where it may lie lower.", "warnings": ["Some of these results are doubtful; see the notes after them."], "dopant_density_in_1e14_per_cm2": 1.89, "segregation_energy_eV": {"from the interior of β-Ga₂O₃": {"r2SCAN": -1.4, "HSE06": -1.58}, "from the interior of Pt": {"r2SCAN": -0.96, "HSE06": -1.03}}, "electron_barrier_shift_eV": {"r2SCAN": -0.3, "HSE06": -0.34}, "lowest_site_at_the_interface": {"relaxed_in": "r2SCAN", "place": "the interface", "sort": "as an interstitial", "height_over_the_boundary_A": -0.1, "neighbours": "1 O at 0.98 Å"}, "partition_energy_eV": {"inside Pt less inside β-Ga₂O₃": {"r2SCAN": -0.44, "HSE06": -0.56}}, "barriers_eV": {"r2SCAN": {"clean": {"for electrons": 0.7, "for holes": 2.32}, "doped": {"for electrons": 0.4, "for holes": 2.62}}, "HSE06": {"clean": {"for electrons": 1.14, "for holes": 3.05}, "doped": {"for electrons": 0.8, "for holes": 3.39}}}, "at_a_lower_density_in_r2SCAN": {"dopant_density_in_1e14_per_cm2": 0.94, "segregation_energy_eV": {"from the interior of β-Ga₂O₃": -1.1, "from the interior of Pt": -0.96}, "electron_barrier_shift_eV": -0.2, "neighbours_at_the_interface": "1 O at 0.99 Å"}, "sites": [{"relaxed_in": "r2SCAN", "place": "the interior of β-Ga₂O₃", "sort": "as an interstitial", "height_over_the_boundary_A": -11.9, "neighbours": "1 O at 0.97 Å", "counts_as_the_interface": false, "energy_eV": {"r2SCAN": 1.56}, "raises_the_upper_ends_levels_against_the_lowers_by_eV": {"r2SCAN": 0.96}}, {"relaxed_in": "r2SCAN", "place": "the interior of β-Ga₂O₃", "sort": "as an interstitial", "height_over_the_boundary_A": -9.1, "neighbours": "1 O at 1.05 Å", "counts_as_the_interface": false, "energy_eV": {"r2SCAN": 1.4, "HSE06": 1.58}, "raises_the_upper_ends_levels_against_the_lowers_by_eV": {"r2SCAN": 0.91}}, {"relaxed_in": "r2SCAN", "place": "the interface", "sort": "as an interstitial", "height_over_the_boundary_A": -0.2, "neighbours": "1 O at 0.99 Å", "counts_as_the_interface": true, "energy_eV": {"r2SCAN": 0.02, "HSE06": 0.02}, "electron_barrier_shift_eV": {"r2SCAN": -0.29, "HSE06": -0.33}}, {"relaxed_in": "r2SCAN", "place": "the interface", "sort": "as an interstitial", "height_over_the_boundary_A": -0.1, "neighbours": "1 O at 0.98 Å", "counts_as_the_interface": true, "energy_eV": {"r2SCAN": 0.0, "HSE06": 0.0}, "electron_barrier_shift_eV": {"r2SCAN": -0.3, "HSE06": -0.34}}, {"relaxed_in": "r2SCAN", "place": "the interface", "sort": "as an interstitial", "height_over_the_boundary_A": 1.0, "neighbours": "2 Pt at 1.69 to 1.77 Å", "counts_as_the_interface": true, "energy_eV": {"r2SCAN": 0.12}, "electron_barrier_shift_eV": {"r2SCAN": 0.01}}, {"relaxed_in": "r2SCAN", "place": "the interface", "sort": "as an interstitial", "height_over_the_boundary_A": 1.0, "neighbours": "2 Pt at 1.67 to 1.78 Å", "counts_as_the_interface": true, "energy_eV": {"r2SCAN": 0.12}, "electron_barrier_shift_eV": {"r2SCAN": 0.05}}, {"relaxed_in": "r2SCAN", "place": "the interior of Pt", "sort": "as an interstitial", "height_over_the_boundary_A": 6.6, "neighbours": "4 Pt at 1.78 to 1.87 Å", "counts_as_the_interface": false, "energy_eV": {"r2SCAN": 0.96, "HSE06": 1.03}}, {"relaxed_in": "r2SCAN", "place": "the interior of Pt", "sort": "as an interstitial", "height_over_the_boundary_A": 9.6, "neighbours": "4 Pt at 1.78 to 1.88 Å", "counts_as_the_interface": false, "energy_eV": {"r2SCAN": 0.99}}, {"relaxed_in": "r2SCAN", "place": "the interior of Pt", "sort": "in place of Pt", "height_over_the_boundary_A": 9.6, "neighbours": "3 Pt at 1.79 to 1.83 Å", "replaces_atom": 158, "moved_off_that_site_A": 1.4, "counts_as_the_interface": false, "energy_eV": {"r2SCAN": 0.9}}], "change_in_an_electrons_potential_energy": {"about": "In r²SCAN, with the dopant on that lowest site: the median over the other atoms in slices of 4 Å, against the deep atoms of β-Ga₂O₃.", "height_over_the_boundary_A": [-22, -18, -14, -10, -6, -2, 3, 6, 10, 14, 17], "eV": [0.0, 0.0, 0.0, 0.0, 0.01, 0.02, 0.34, 0.3, 0.3, 0.3, 0.29]}, "structures": {"about": "Cartesian positions in Å, both relaxed in r²SCAN. The doped one has the lowest site at the interface, and began from PET-MAD's relaxed structure. Atoms count from 1.", "cell": [[3.0385, 5.8078, 0.0], [-6.0771, 5.8078, 0.0], [0.0, 0.0, 52.7777]], "boundary_z": 29.53, "held_atoms": [1, 2, 3, 4, 5, 15, 21, 22, 23, 24, 25, 35, 41, 42, 43, 44, 45, 55, 146, 147, 154, 155, 162, 163, 170, 171, 178, 179], "clean": ["Ga -4.556 5.838 7.378", "Ga -3.037 8.734 6.769", "O 1.521 4.183 6.520", "O -4.556 7.484 6.500", "O -3.037 5.851 8.441", "Ga -1.518 8.745 9.680", "Ga -3.037 4.367 13.394", "Ga -3.037 5.756 10.394", "Ga -1.518 7.342 12.603", "O -1.518 4.558 10.515", "O -3.037 8.564 12.513", "O -1.518 7.134 10.597", "O -3.037 5.961 12.424", "O -1.518 4.407 14.431", "O -3.037 8.711 8.662", "Ga 0.001 7.266 15.564", "Ga -1.518 4.276 16.365", "O 0.001 3.068 16.438", "O 0.001 5.677 16.541", "O -1.518 7.226 14.532", "Ga 1.521 5.838 7.378", "Ga 0.001 2.927 6.769", "O -1.518 4.183 6.520", "O -1.518 1.676 6.500", "O 0.001 0.043 8.441", "Ga 1.521 2.938 9.681", "Ga -3.037 10.175 13.393", "Ga -3.037 11.564 10.393", "Ga -4.557 7.342 12.603", "O -4.556 4.558 10.515", "O 0.001 2.756 12.513", "O -4.557 7.134 10.597", "O 0.001 0.153 12.424", "O -4.557 4.407 14.430", "O 0.001 2.903 8.662", "Ga -3.037 7.266 15.564", "Ga -1.518 10.085 16.364", "O -3.038 3.069 16.437", "O -3.038 5.677 16.541", "O -4.557 7.225 14.532", "Ga -1.518 5.838 7.378", "Ga -3.037 2.927 6.769", "O -1.518 9.991 6.520", "O -1.518 7.484 6.500", "O 0.001 5.851 8.441", "Ga -1.518 2.938 9.680", "Ga 0.001 4.367 13.394", "Ga 0.001 5.756 10.393", "Ga -1.518 1.534 12.603", "O 1.521 4.558 10.515", "O 0.001 8.564 12.513", "O 1.521 7.134 10.597", "O 0.001 5.961 12.424", "O 1.520 4.407 14.430", "O -3.037 2.903 8.662", "Ga 0.001 1.458 15.564", "Ga 1.520 4.277 16.365", "O -3.037 8.877 16.438", "O -3.038 11.485 16.541", "O 1.520 7.225 14.532", "Ga -1.516 2.907 19.352", "Ga 0.001 5.895 18.541", "O -1.519 7.104 18.470", "O -1.518 4.493 18.367", "O 0.002 2.947 20.387", "Ga 1.518 5.801 21.506", "Ga 0.000 2.809 22.326", "O -4.555 7.414 22.386", "O 1.518 4.216 22.493", "O -0.001 5.762 20.473", "Ga -1.519 8.714 19.346", "Ga -3.037 5.894 18.542", "O -4.557 7.103 18.473", "O -4.557 4.494 18.366", "O -3.038 2.950 20.381", "Ga -1.518 5.803 21.511", "Ga 0.002 8.624 22.312", "O -1.521 1.603 22.384", "O -1.512 4.213 22.489", "O -3.036 5.761 20.475", "Ga 1.518 2.906 19.349", "Ga 0.000 0.086 18.541", "O 1.520 7.105 18.473", "O 1.519 4.493 18.366", "O -3.038 8.757 20.380", "Ga -4.557 5.805 21.506", "Ga -3.039 8.629 22.310", "O -1.519 7.416 22.386", "O -1.524 10.025 22.487", "O -3.038 11.568 20.474", "Ga -0.002 1.444 25.349", "Ga 1.520 4.437 24.492", "O 0.004 5.639 24.410", "O -0.003 3.023 24.335", "O -4.531 7.310 26.343", "Ga -3.029 10.162 27.439", "Ga -4.567 7.161 28.288", "O -3.023 6.002 28.331", "O -2.918 8.614 28.502", "O 1.510 4.321 26.436", "Ga 0.019 7.256 25.274", "Ga -1.518 4.432 24.492", "O -3.041 5.637 24.388", "O -3.030 3.036 24.308", "O 1.499 7.260 26.362", "Ga -0.010 4.328 27.466", "Ga -1.503 1.505 28.323", "O -0.014 0.153 28.293", "O 0.045 2.746 28.392", "O -1.526 4.319 26.429", "Ga -3.053 7.243 25.257", "Ga -4.558 4.437 24.487", "O -3.037 11.458 24.442", "O -3.043 8.849 24.312", "O -1.524 7.274 26.267", "Ga -3.038 4.339 27.496", "Ga -1.520 7.260 28.160", "O -0.150 5.887 28.484", "O -0.025 8.501 28.352", "O -1.503 10.119 26.419", "Pt 1.692 6.825 30.779", "Pt -1.130 3.354 31.913", "Pt -0.798 5.644 33.304", "Pt -0.521 8.005 34.770", "Pt -2.888 6.672 31.778", "Pt -2.609 9.100 33.295", "Pt -5.341 5.594 34.814", "Pt 1.003 2.103 30.693", "Pt 1.347 4.461 31.998", "Pt 1.608 6.848 33.508", "Pt -1.125 3.350 34.836", "Pt -0.675 5.655 30.659", "Pt -0.496 8.062 31.811", "Pt -3.225 4.473 33.263", "Pt -2.908 6.750 34.756", "Pt -2.682 9.071 30.649", "Pt -5.290 5.569 31.868", "Pt 1.063 2.080 33.438", "Pt 1.326 4.466 34.827", "Pt -3.241 4.480 36.268", "Pt -2.938 6.796 37.678", "Pt -2.635 9.108 39.098", "Pt -5.372 5.633 40.533", "Pt 1.005 2.157 41.961", "Pt 1.309 4.477 43.411", "Pt 1.612 6.800 44.847", "Pt -1.123 3.316 46.278", "Pt 1.018 2.122 36.237", "Pt 1.317 4.464 37.647", "Pt 1.620 6.792 39.092", "Pt -1.118 3.318 40.532", "Pt -0.814 5.632 41.973", "Pt -0.511 7.958 43.413", "Pt -3.250 4.477 44.847", "Pt -2.946 6.800 46.278", "Pt -0.813 5.670 36.193", "Pt -0.513 7.967 37.681", "Pt -3.245 4.479 39.132", "Pt -2.944 6.806 40.555", "Pt -2.641 9.127 41.977", "Pt -5.379 5.643 43.405", "Pt 1.004 2.154 44.847", "Pt 1.308 4.477 46.278", "Pt -2.626 9.086 36.190", "Pt -5.363 5.608 37.679", "Pt 1.007 2.152 39.084", "Pt 1.313 4.471 40.522", "Pt 1.617 6.794 41.957", "Pt -1.118 3.309 43.404", "Pt -0.819 5.638 44.847", "Pt -0.515 7.962 46.278", "Pt 1.619 6.815 36.281", "Pt -1.123 3.341 37.683", "Pt -0.814 5.650 39.095", "Pt -0.509 7.954 40.551", "Pt -3.246 4.476 41.978", "Pt -2.946 6.802 43.415", "Pt -2.642 9.123 44.847", "Pt -5.377 5.639 46.278"], "doped": ["Ga -4.556 5.838 7.295", "Ga -3.037 8.734 6.685", "O 1.521 4.183 6.437", "O -4.556 7.484 6.416", "O -3.037 5.851 8.357", "Ga -1.517 8.722 9.599", "Ga -3.017 4.329 13.320", "Ga -3.031 5.731 10.311", "Ga -1.502 7.305 12.529", "O -1.513 4.535 10.433", "O -3.021 8.525 12.442", "O -1.510 7.111 10.518", "O -3.024 5.923 12.346", "O -1.497 4.356 14.358", "O -3.037 8.711 8.579", "Ga 0.023 7.192 15.492", "Ga -1.491 4.201 16.294", "O 0.027 2.996 16.363", "O 0.030 5.604 16.474", "O -1.496 7.165 14.458", "Ga 1.521 5.838 7.295", "Ga 0.001 2.927 6.685", "O -1.518 4.183 6.437", "O -1.518 1.676 6.416", "O 0.001 0.043 8.357", "Ga 1.521 2.914 9.598", "Ga -3.017 10.137 13.320", "Ga -3.031 11.539 10.311", "Ga -4.541 7.305 12.529", "O -4.551 4.535 10.432", "O 0.018 2.717 12.442", "O -4.548 7.111 10.518", "O 0.015 0.115 12.346", "O -4.536 4.356 14.358", "O 0.001 2.903 8.579", "Ga -3.015 7.192 15.492", "Ga -1.491 10.009 16.294", "O -3.012 2.996 16.363", "O -3.008 5.604 16.474", "O -4.535 7.165 14.458", "Ga -1.518 5.838 7.295", "Ga -3.037 2.927 6.685", "O -1.518 9.991 6.437", "O -1.518 7.484 6.416", "O 0.001 5.851 8.357", "Ga -1.518 2.914 9.599", "Ga 0.021 4.329 13.319", "Ga 0.007 5.731 10.311", "Ga -1.502 1.497 12.529", "O 1.526 4.535 10.432", "O 0.018 8.525 12.442", "O 1.529 7.111 10.518", "O 0.014 5.923 12.346", "O 1.541 4.356 14.358", "O -3.037 2.903 8.579", "Ga 0.024 1.384 15.492", "Ga 1.547 4.202 16.293", "O -3.012 8.804 16.363", "O -3.008 11.412 16.474", "O 1.542 7.165 14.459", "Ga -1.479 2.819 19.291", "Ga 0.037 5.807 18.477", "O -1.480 7.016 18.412", "O -1.485 4.404 18.299", "O 0.043 2.848 20.324", "Ga 1.563 5.677 21.442", "Ga 0.048 2.686 22.260", "O -4.511 7.289 22.316", "O 1.563 4.097 22.438", "O 0.043 5.648 20.409", "Ga -1.475 8.627 19.290", "Ga -3.000 5.807 18.475", "O -4.519 7.015 18.412", "O -4.522 4.404 18.299", "O -2.996 2.848 20.329", "Ga -1.476 5.676 21.443", "Ga 0.050 8.483 22.269", "O -1.469 1.480 22.313", "O -1.467 4.095 22.439", "O -2.994 5.650 20.407", "Ga 1.560 2.819 19.286", "Ga 0.037 -0.001 18.476", "O 1.557 7.016 18.413", "O 1.554 4.405 18.298", "O -2.997 8.658 20.322", "Ga -4.513 5.682 21.437", "Ga -2.992 8.494 22.252", "O -1.475 7.288 22.315", "O -1.463 9.906 22.430", "O -2.996 11.454 20.408", "Ga 0.050 1.312 25.275", "Ga 1.576 4.307 24.437", "O 0.057 5.516 24.419", "O 0.049 2.893 24.266", "O -4.479 7.159 26.267", "Ga -2.957 9.933 27.396", "Ga -4.492 7.048 28.200", "O -3.040 5.816 28.281", "O -2.962 8.410 28.485", "O 1.599 4.118 26.365", "Ga 0.062 7.121 25.325", "Ga -1.457 4.293 24.432", "O -2.969 5.506 24.388", "O -2.979 2.876 24.270", "O 1.592 7.164 26.356", "Ga 0.069 4.119 27.388", "Ga -1.377 1.091 28.313", "O 0.150 -0.063 28.236", "O 0.132 2.562 28.396", "O -1.466 4.118 26.369", "Ga -2.956 7.132 25.243", "Ga -4.504 4.310 24.408", "O -2.989 11.329 24.371", "O -2.979 8.707 24.242", "O -1.475 7.170 26.342", "Ga -3.003 4.271 27.329", "Ga -1.497 6.995 28.316", "O 0.055 5.775 28.164", "O -0.062 8.538 28.421", "O -1.470 9.931 26.320", "Pt 1.382 6.964 30.753", "Pt -1.469 3.567 31.818", "Pt -1.072 5.755 33.392", "Pt -0.754 8.103 34.791", "Pt -3.180 6.802 31.825", "Pt -2.901 9.225 33.322", "Pt -5.591 5.731 34.764", "Pt 0.682 2.264 30.634", "Pt 1.014 4.625 31.929", "Pt 1.340 6.967 33.458", "Pt -1.358 3.436 34.816", "Pt -1.054 5.900 30.599", "Pt -0.792 8.188 31.852", "Pt -3.507 4.599 33.270", "Pt -3.157 6.874 34.774", "Pt -2.969 9.172 30.649", "Pt -5.590 5.675 31.820", "Pt 0.770 2.217 33.299", "Pt 1.082 4.576 34.787", "Pt -3.437 4.578 36.255", "Pt -3.096 6.890 37.660", "Pt -2.756 9.189 39.078", "Pt -5.455 5.682 40.534", "Pt 0.959 2.185 41.969", "Pt 1.289 4.491 43.411", "Pt 1.612 6.800 44.847", "Pt -1.123 3.316 46.278", "Pt 0.818 2.222 36.168", "Pt 1.168 4.531 37.636", "Pt 1.504 6.843 39.101", "Pt -1.197 3.355 40.538", "Pt -0.865 5.667 41.958", "Pt -0.530 7.973 43.405", "Pt -3.250 4.477 44.847", "Pt -2.946 6.800 46.278", "Pt -0.998 5.735 36.238", "Pt -0.666 8.052 37.678", "Pt -3.362 4.549 39.115", "Pt -3.028 6.860 40.534", "Pt -2.688 9.154 41.969", "Pt -5.395 5.651 43.410", "Pt 1.004 2.154 44.847", "Pt 1.308 4.477 46.278", "Pt -2.832 9.213 36.178", "Pt -5.523 5.713 37.655", "Pt 0.890 2.211 39.080", "Pt 1.232 4.509 40.524", "Pt 1.570 6.819 41.964", "Pt -1.141 3.329 43.403", "Pt -0.819 5.638 44.847", "Pt -0.515 7.962 46.278", "Pt 1.423 6.902 36.268", "Pt -1.265 3.389 37.688", "Pt -0.930 5.702 39.087", "Pt -0.593 8.005 40.533", "Pt -3.295 4.508 41.966", "Pt -2.964 6.816 43.409", "Pt -2.642 9.123 44.847", "Pt -5.377 5.639 46.278", "H 0.018 8.737 29.381"]}, "notes_on_the_results": {"warnings": ["In r²SCAN the fit leaves Pt under a mean pressure of 3.7 GPa, which can move a misfitting dopant's energy there by tenths of an eV from a relaxed film's.", "In r²SCAN the segregation energy from β-Ga₂O₃ changes by +0.30 eV at the lower density, so the main value isn't a lone dopant's."]}, "run_times": ["r²SCAN relaxation in our DFT code, 47 runs (179 to 180 atoms): 383 to 2,010 s each on 16 vCPUs (AMD EPYC).", "search of the dopant's sites with the learned potential PET-MAD (179 atoms): 689 s on 16 vCPUs (Intel Xeon).", "r²SCAN single point in our DFT code, 23 runs (1 to 180 atoms): 18 to 1,070 s each on 16 vCPUs (AMD EPYC).", "r²SCAN relaxation in our DFT code, 8 runs (180 to 359 atoms): 538 to 3,062 s each on 32 vCPUs (AMD EPYC).", "HSE06 single point in our DFT code, 5 runs (179 to 180 atoms): 630 to 792 s each on 60 vCPUs (AMD EPYC, Intel Xeon).", "HSE06 single point in our DFT code, 5 runs (179 to 180 atoms): 269 to 398 s each on 32 vCPUs (AMD EPYC).", "r²SCAN single point in our DFT code, 4 runs (358 to 359 atoms): 697 to 978 s each on 32 vCPUs (AMD EPYC).", "r²SCAN band edges of a bulk crystal in our DFT code, 2 runs (10 atoms): 10 to 37 s each on 16 vCPUs (AMD EPYC).", "HSE06 band edges of a bulk crystal in our DFT code (10 atoms): 34 s on 16 vCPUs (AMD EPYC)."]}